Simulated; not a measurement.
{"formula": "BaCa2P2", "space_group": "P-3m1", "property": "infrared spectrum", "method": {"name": "r²SCAN+rVV10, from the harmonic vibrations at Γ and the Born charges, with the response to a field in r²SCAN", "program": "dft", "known_error": "In our tests of r²SCAN on 200 measured infrared and Raman lines of 41 crystals, half of the frequencies were within 1.6% and nine in ten within 7%, soft ones worst, but no intensity was compared with a measurement."}, "notes": ["By symmetry, the optical modes are 2A1g + 2Eg, seen in Raman spectra alone; and 2A2u + 2Eu, seen in infrared spectra alone.", "Only a few kinds of bond are examined in naming a mode's motion, so it may also stretch others.", "The lines are at their harmonic, transverse frequencies. Stability away from Γ wasn't calculated. Intensities are areas, averaged over directions and for a mole of the formula as it's written. A relative one has the largest as 100, and is null where symmetry forbids the line. Brackets give the direction of the field that is absorbed. Only the main shares of the kinetic energy are given.", "The remaining notes are on the crystal's structure and ground state.", "The gap in r²SCAN+rVV10 is typically 20 to 30% too narrow, by our tests."], "structure": {"cell": {"a": 4.752, "c": 7.807}, "sites": [["Ba", "1a", 0, 0, 0], ["Ca", "2d", "1/3", "2/3", 0.3622], ["P", "2d", "1/3", "2/3", 0.7418]], "relaxed_in": "r²SCAN+rVV10", "starting_structure": "a calculated one, made by putting other elements into a structure from the Materials Project or the Crystallography Open Database and relaxing it with the learned potential PET-OMat"}, "values": {"infrared_active_lines": 4, "strongest_line_cm-1": 250, "its_intensity_km_per_mol": 1485, "total_intensity_km_per_mol": 2490, "highest_polar_longitudinal_frequency_cm-1": 324, "lines": [{"frequency_cm-1": 87, "symmetry": "Eu (⊥ c)", "relative_intensity": 11, "raman_active": false, "kinetic_energy": "Ba 51%, Ca 29%, P 20%"}, {"frequency_cm-1": 132, "symmetry": "Eg", "relative_intensity": null, "raman_active": true, "kinetic_energy": "Ca 53%, P 47%"}, {"frequency_cm-1": 135, "symmetry": "A2u (∥ c)", "relative_intensity": 14, "raman_active": false, "kinetic_energy": "Ba 49%, P 36%"}, {"frequency_cm-1": 193, "symmetry": "A1g", "relative_intensity": null, "raman_active": true, "kinetic_energy": "Ca 95%"}, {"frequency_cm-1": 212, "symmetry": "A2u (∥ c)", "relative_intensity": 43, "raman_active": false, "kinetic_energy": "Ca 56%, P 42%", "motion": "stretches Ca–P"}, {"frequency_cm-1": 235, "symmetry": "A1g", "relative_intensity": null, "raman_active": true, "kinetic_energy": "P 95%"}, {"frequency_cm-1": 250, "symmetry": "Eu (⊥ c)", "relative_intensity": 100, "raman_active": false, "kinetic_energy": "P 58%, Ca 42%", "motion": "stretches Ca–P"}, {"frequency_cm-1": 253, "symmetry": "Eg", "relative_intensity": null, "raman_active": true, "kinetic_energy": "P 53%, Ca 47%", "motion": "stretches Ca–P"}]}, "ground_state": {"method": "r²SCAN+rVV10", "program": "dft", "energy_above_hull_meV_per_atom": 0, "magnetic_order": "none"}, "notes_on_the_results": {"notes": ["The Born charges, as means over directions and each element's atoms, are 2.51 for Ba, 1.87 for Ca and −3.13 for P."]}, "run_times": {"this_property": ["r²SCAN+rVV10 finite-difference Γ-point phonons with their ground state (5 atoms, 144 k-points): 13 s on 16 vCPUs (AMD EPYC).", "r²SCAN DFPT permittivity and Born charges with their ground state (5 atoms, 144 k-points, further k-points of its own for the field's response): 25 s on 4 vCPUs (AMD EPYC).", "Together these used 5.1 vCPU-minutes."]}}